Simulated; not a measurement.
{"formula": "NaSb", "space_group": "P2_1/c", "property": "an insulator's quasiparticle gap, as photoemission measures it", "method": {"name": "a repeat of G₀W₀, starting from the crystal as relaxed in r²SCAN+rVV10", "program": "VASP 6.6.1", "settings": {"start": "r²SCAN"}, "as_run": ["G₀W₀ was repeated only on a coarser k-mesh and with the smaller bases, with no estimate of the repeat's own error. The corrections for finer meshes and for the largest basis are our DFT code's in both results, and are unchecked."], "by_quantity": ["band gap, least direct gap: G₀W₀ from r²SCAN"], "the_first_calculation_in_general": "One step of many-body perturbation theory corrects a starting functional's band edges for screened exchange and correlation. Excitons, phonons and spin–orbit coupling, which usually lower absorption edges, are left out. Started from r²SCAN it averaged 0.1 eV above 24 simple solids' measured gaps, and started from HSE06 0.3, scattering by 0.2. From r²SCAN, shallow filled d levels left gaps too narrow, by 1.4 eV in CuCl and 0.5 in ZnO, probably partly because our basis is incomplete. Our DFT code calculates the quasiparticle levels. Our own scripts extrapolate them in plane waves and k-points, interpolate the corrections onto the crystal's denser bands, and for heavy atoms may estimate spin–orbit coupling from its effect in r²SCAN."}, "caution": "Some of these results are doubtful; see the notes after them.", "structure": {"cell": {"a": 6.731, "b": 6.299, "c": 12.37, "beta": 117.12}, "sites": [["Na", "4e", 0.23, 0.0999, 0.3263], ["Na", "4e", 0.233, 0.6625, 0.5404], ["Sb", "4e", 0.2911, 0.1617, 0.6036], ["Sb", "4e", 0.3049, 0.598, 0.2966]], "relaxed_in": "r²SCAN+rVV10", "starting_structure": "a measured one from the Crystallography Open Database"}, "values": {"band_gap_by_G₀W₀_from_r²SCAN_in_eV": 1.16, "least_direct_gap_by_G₀W₀_from_r²SCAN_in_eV": 1.35, "excess_of_the_least_direct_gap_over_the_band_gap_by_G₀W₀_from_r²SCAN_in_eV": 0.18}, "notes_on_the_results": {"notes": ["VASP repeated G₀W₀ from r²SCAN on the ground state's structure, with its own PAW files, on 2 k-points. A band edge lies off that mesh, so the two codes are taken to differ there as they do on it. VASP also repeated the runs that extrapolate the basis, up to a cutoff of 165 eV in the screening, on a coarse mesh. The corrections for finer meshes and higher cutoffs are our DFT code's.", "Band gap by G₀W₀: 1.16 eV with VASP's runs in place of those of our DFT code, against 1.12 from our DFT code alone. The least direct gap is 1.35 eV, against 1.31.", "G₀W₀ was repeated only on a coarser k-mesh and with the smaller bases, with no estimate of the repeat's own error. The corrections for finer meshes and for the largest basis are our DFT code's in both results, and are unchecked."]}, "run_times": {"this_calculation": ["VASP, G₀W₀@r²SCAN quasiparticle energies with their ground state, 2 runs (16 atoms, 2 k-points): 15 min (1,184 bands, 100 eV screening cutoff) and 15 min (1,264 bands, 105 eV screening cutoff) on 16 vCPUs (AMD EPYC).", "VASP, G₀W₀@r²SCAN quasiparticle energies with their ground state (16 atoms, 2 k-points, 2,400 bands, 165 eV screening cutoff): 29 min on 60 vCPUs (AMD EPYC).", "Together these used 36 vCPU-hours."]}}